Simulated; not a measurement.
{"property": "binding of a point defect to a dislocation", "host": "InP", "host_structure": "zinc-blende", "dislocation": "90° Shockley partial", "burgers_vector": "1/6⟨112⟩, 2.41 Å long", "line": "⟨110⟩", "glide_plane": "{111}", "core": "P core", "form": "glide set, with the double-period reconstruction", "defect": "B in place of In", "series": ["Substitutes for In, and its vacancy, at the 90° Shockley partial (P core; double period) in InP, by defect", "B in place of In at the dislocations of InP, by dislocation"], "definition": "The defect's energy in the perfect crystal less that at its best place found at the core, each over the same cell without it, so that a positive value means attraction. The defect is defined by the atoms added and removed, and may take any shape. The main value has the Fermi level at the middle of each method's own gap, and on each side the charge that HSE06 makes stable there, among those found. The cores' own bands keep their filling.", "cell": "A periodic cell of 576 atoms, 16.7 Å long along the line, has two straight dislocations of opposite sign, joined by a ribbon of intrinsic stacking fault. Each lies 20 Å from the nearest other, and the cell was strained to cancel its mean stress, except along the line. The two cores are chemically unlike, and can carry opposite charges, which shifts each one's electrostatic potential. One dislocation takes the defect.", "method": "Plane-wave PAW DFT in our DFT code, at 0 K, with no vibrations or spin–orbit coupling. Every run has a cutoff of 330 eV (the middle of its fade, and below the program's default for many elements) and Gaussian smearing of 0.01 eV. r²SCAN relaxed the structures, at its own lattice. The values in HSE06 and a dielectric-dependent r²SCAN hybrid (10.3% exact exchange, which is 1/ε∞ in r²SCAN) are single points on those. Each supercell's energy follows our DFT code's search for lower electronic states, magnetic ones included. The reference is a perfect supercell of 576 atoms with the same length along the line. Forces are under 0.02 eV/Å, at the k-point (¼, ¼, ¼). Charged cells have Kumagai and Oba's correction, with r²SCAN's static permittivity (a mean of 12.7), and the two cells are aligned by the potential at the atoms farthest from the cores. A charge counts only where our own test finds its carriers bound to the defect, and not spread through the cell or along a core. A carrier that only a hybrid's own relaxation would trap is missed.", "search": "At the core the learned potential PET-MAD made 65 relaxations, from unlike sites and from random leaps. At each charge of the main search another learned potential relaxed 45 starts. DFT relaxed 17 structures: the lowest of those and some sites picked for their strain or bonding, and at other charges its own lowest and some with a bond opened. The perfect crystal was searched likewise, with 4 in DFT.", "known_errors": "This kind of calculation missed its small check against measurements. In Si, r²SCAN binds neutral O 44% and neutral B 90% more strongly than measured, and neutral Au 53% more weakly, though measurements average over sites. A weaker check of sites, mostly against images of nitride alloys, passed with 9 of 10: in eight cases in GaN, AlN and diamond (four from one experiment) r²SCAN puts the solute on the observed side of the core, as its size alone would, and in GaN it picks the dislocation that gathers more Al, but not the one that gathers more Mg. Binding energies in other hosts, and the charge levels, are unchecked. In 15 repeats, a cell with 1.8 times the atoms changed r²SCAN's binding by 0.025 eV (3%) on average, and by up to 0.08 eV (20%) for a charged dopant in GaAs. In 5, a longer line changed it by 0.016 eV (1%) on average. In 29 random cases, two searches from different seeds, one twice as wide and neither with exchanges of atoms, gave main values within 0.05 eV in 25. For a vacancy and an interstitial in SiC they differed by 0.6 and 0.7 eV (19 and 66%). In 6 cases the energy at some charge differed by over 0.1 eV, so the other charges and the levels are less sure. On 67 bindings in 14 semiconductors, r²SCAN in VASP differed by 0.024 eV (2%) on average, and at most by 0.18 eV (43%), for Cu in InP. That leaves out five in which VASP ended in another spin state, and those in which it gave no value. In 58 tests of r²SCAN, PBEsol and RPBE on small cells, these settings gave forces within 0.5% of those at 600 eV with the default cores.", "charge": {"at_the_core": 0, "in_the_perfect_crystal": 0}, "binding_energy_eV": {"r²SCAN": 0.58, "HSE06": 0.61, "dielectric-dependent r²SCAN hybrid": 0.6}, "agreement": "All find attraction. They span 0.03 eV, or 5% of their mean size.", "by_charge": {"+2": {"r²SCAN at the core": "changes the other dislocation's bonds, probably by passing carriers to it", "r²SCAN in the perfect crystal": "leaves holes in a band"}, "0": {"r²SCAN at the core": "4 P at 2.05–2.08 Å, 0.0 μB", "r²SCAN in the perfect crystal": "4 P at 2.09 Å, 0.0 μB", "binding_eV": {"r²SCAN": 0.58, "HSE06": 0.61}}, "−2": {"r²SCAN at the core": "4 P at 1.97–2.15 Å, 0.0 μB, but not stable while the clean core is neutral, so the core itself may hold these carriers", "r²SCAN in the perfect crystal": "leaves electrons in a band"}, "−3": {"r²SCAN at the core": "4 P at 1.97–2.15 Å, 1.0 μB, but not stable while the clean core is neutral, so the core itself may hold these carriers", "r²SCAN in the perfect crystal": "not calculated"}}, "charge_levels": {"about": "Transitions between the charges that count, in eV above the perfect crystal's valence edge, so with no shallow, hydrogen-like ones. HSE06 has only the charges that r²SCAN makes stable, or nearly so, in or near its gap, at the core or in the crystal. The core's are given only within the window in which the clean core stays neutral, as judged by the clean array's bands and by opening a bond to trap two carriers. Here it's narrowed by a deeper trap, which separate runs found by relaxing a guest's charged form without the guest.", "r²SCAN": {"crystal's_gap": 1.03, "in_the_perfect_crystal": "none found", "window": [0.49, 0.97], "at_the_core": "none found", "binding_eV_with_the_Fermi_level_at_the_window's_ends": [0.58, 0.58]}, "HSE06": {"crystal's_gap": 1.36, "in_the_perfect_crystal": "none found", "window": [0.55, 1.23], "at_the_core": "none found", "binding_eV_with_the_Fermi_level_at_the_window's_ends": [0.61, 0.61]}}, "by_place": {"about": "r²SCAN's binding at each unlike place that it relaxed, with the charge 0 there and in the perfect crystal. It leaves out 2 where the defect didn't hold that charge or the other dislocation changed, which may be lower.", "columns": ["x from the core's middle (Å)", "y", "the clean site's volume (% over the crystal's)", "nearest atoms", "binding (eV)"], "rows": [[-2.3, -6.0, -3.4, "4 P at 2.05–2.08 Å", 0.58], [-3.3, -2.6, -3.3, "4 P at 2.02–2.10 Å", 0.56], [-11.9, -9.3, 0.0, "4 P at 2.09 Å", 0.0, "between the dislocations"], [4.6, 1.1, 6.3, "3 P at 1.93–1.99 Å", -0.17], [-0.6, 1.1, 4.4, "3 P at 1.95–1.99 Å", -0.33]]}, "structures_in_r²SCAN": {"about": "Of the main states. Atoms are given in Å from the guest, with z along the line, and at the core y normal to {111}. The crystal's nearest neighbours are 2.56 Å apart. A Löwdin charge depends on its basis, and suits only a comparison of the two places.", "clean_core": {"period_ang": 8.35, "in_8.35_ang_of_line": {"rings_of_3_4_5_or_7_atoms": {"5": 4, "7": 8}, "atoms_without_their_four_usual_neighbours": {"P bonded to 3 In and 1 P": 4}}, "shortest_and_longest_bonds_ang": {"In–P": [2.49, 2.71], "P–P": [2.24, 2.24]}, "least_and_greatest_bond_angle_deg": [92, 133]}, "at_the_core": {"ang_from_the_core's_middle": 6.5, "side": "the extra half-plane's (compressed)", "clean_site's_Voronoi_volume_percent_over_the_crystal's": -3.4, "clean_site's_neighbours": {"P": 4}, "electron's_potential_energy_at_the_clean_site_over_the_far_atoms'_eV": -0.03, "nearest_atoms": "4 P at 2.05–2.08 Å", "ang_off_its_site": 0.07, "host_atoms_that_moved_over_0.3_bonds": 0, "Lowdin_charge_e": -0.37, "moment_added_to_the_cell_muB": 0.0, "atoms": ["B 0.00 0.00 0.00", "P 0.00 2.05 0.00", "P -1.95 -0.65 -0.01", "P 0.96 -0.68 -1.70", "P 0.96 -0.66 1.72", "In 3.43 -0.01 -1.90", "In -3.41 0.07 2.00", "In -3.39 0.10 -2.03", "In 2.22 3.27 0.29", "In -1.05 3.26 2.00", "In -2.31 -3.23 -0.02", "In 1.14 -3.23 2.01", "In 1.14 -3.25 -2.02", "In 3.44 -0.01 2.09", "In -0.98 3.34 -2.02", "In 0.04 0.08 -4.03", "In 0.04 0.08 4.04"]}, "in_the_perfect_crystal": {"nearest_atoms": "4 P at 2.09 Å", "ang_off_its_site": 0.0, "host_atoms_that_moved_over_0.3_bonds": 0, "Lowdin_charge_e": -0.35, "moment_added_to_the_cell_muB": 0.0, "relaxation_volume_from_the_cell's_pressure_ang3": -37.3, "atoms": ["B 0.00 0.00 0.00", "P 0.00 2.09 0.00", "P -1.97 -0.70 0.00", "P 0.98 -0.70 1.71", "P 0.98 -0.70 -1.71", "In -1.16 3.27 2.02", "In -3.47 0.00 2.02", "In -1.16 3.27 -2.02", "In -3.47 0.00 -2.02", "In 2.33 3.28 0.00", "In 3.49 0.01 2.01", "In -2.31 -3.29 0.00", "In 1.16 -3.29 2.01", "In 1.16 -3.29 -2.01", "In 3.49 0.01 -2.01", "In -0.01 0.00 4.04", "In -0.01 0.00 -4.04"]}}, "run_times": ["r²SCAN relaxation of the host alone in the dipole's cell, with a search for lower electronic states, in our DFT code (576 atoms): 53 s on one H100.", "a search of a defect's sites and shapes, with the learned potential PET-MAD, 2 runs (576 atoms): 118 to 283 s each on 16 vCPUs (AMD EPYC, Intel Xeon).", "r²SCAN relaxation of the defect in the dipole's cell, with a search for lower electronic states, in our DFT code, 17 runs (576 atoms): 49 to 542 s each on one H100.", "relaxations with a learned potential, and not DFT, 7 runs (576 atoms): 4 to 8 s each on one shared H100.", "r²SCAN relaxation of the host after the guest has left, in the dipole's cell, with a search for lower electronic states, in our DFT code, 4 runs (576 atoms): 62 to 510 s each on one H100.", "HSE06 single point of the defect in the dipole's cell, with a search for lower electronic states, in our DFT code, 2 runs (576 atoms): 125 s each on one H100.", "HSE06 single point of the host alone in the dipole's cell, with a search for lower electronic states, in our DFT code (576 atoms): 114 s on one H100.", "r²SCAN relaxation of carriers that the clean core traps, in the dipole's cell, with a search for lower electronic states, in our DFT code (576 atoms): 789 s on one H100.", "r²SCAN relaxation of carriers that the clean core traps, in the dipole's cell, with a search for lower electronic states, in our DFT code (576 atoms): 63 s on one H200.", "HSE06 single point of carriers that the clean core traps, in the dipole's cell, with a search for lower electronic states, in our DFT code (576 atoms): 121 s on one H100.", "dielectric-dependent r²SCAN hybrid single point of the defect in the dipole's cell, with a search for lower electronic states, in our DFT code (576 atoms): 154 s on one H100.", "dielectric-dependent r²SCAN hybrid single point of the host alone in the dipole's cell, with a search for lower electronic states, in our DFT code (576 atoms): 139 s on one H200.", "r²SCAN relaxation of the host alone in the perfect supercell, with a search for lower electronic states, in our DFT code (576 atoms): 46 s on one H100.", "r²SCAN relaxation of the defect in the perfect supercell, with a search for lower electronic states, in our DFT code (576 atoms): 49 s on one H100.", "r²SCAN relaxation of the defect in the perfect supercell, with a search for lower electronic states, in our DFT code, 3 runs (576 atoms): 51 to 69 s each on one H200.", "HSE06 single point of the defect in the perfect supercell, with a search for lower electronic states, in our DFT code (576 atoms): 106 s on one H200.", "HSE06 single point of the host alone in the perfect supercell, with a search for lower electronic states, in our DFT code (576 atoms): 111 s on one H200.", "dielectric-dependent r²SCAN hybrid single point of the defect in the perfect supercell, with a search for lower electronic states, in our DFT code (576 atoms): 152 s on one H200.", "dielectric-dependent r²SCAN hybrid single point of the host alone in the perfect supercell, with a search for lower electronic states, in our DFT code (576 atoms): 148 s on one H200."]}